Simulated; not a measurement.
{"formula": "KMgZnCl5", "space_group": "C2/c", "property": "effective masses", "method": {"name": "r²SCAN+rVV10 without spin–orbit coupling or phonons, as the bare bands' conductivity masses, averaged over each edge's carriers at 300 K", "program": "The DFT code and BoltzTraP2 26.3.1", "known_error": "We have no test on bands as narrow as its holes', whose masses depend strongly on the functional, and whose real carriers often hop as small polarons, while in our tests the electrons' masses of 12 semiconductors were 8% off HSE06's."}, "notes": ["A carrier's mass is the harmonic mean over directions.", "The distance to the next band is the least at one k-point, among the states within 0.1 eV of the edge.", "The remaining notes are on the crystal's structure and ground state.", "The gap of a halide in r²SCAN+rVV10 is typically 25 to 35% too narrow, by our tests."], "structure": {"cell": {"a": 8.453, "b": 11.282, "c": 9.009, "beta": 111.94}, "sites": [["K", "4e", 0, 0.3447, 0.25], ["Mg", "4a", 0, 0, 0], ["Zn", "4e", 0, 0.6867, 0.25], ["Cl", "4e", 0, 0.073, 0.25], ["Cl", "8f", 0.1161, 0.2028, 0.6082], ["Cl", "8f", 0.1895, 0.4297, 0.9417]], "relaxed_in": "r²SCAN+rVV10", "starting_structure": "a calculated one from the Alexandria database"}, "values": {"electron_mass_mₑ": 0.43, "electron_masses_by_direction_mₑ": {"along b": 0.41, "at 8° from the normal to the ab plane": 0.42, "at 8° from a": 0.48}, "electron_density_of_states_mass_mₑ": 0.43, "effective_density_of_conduction_states_at_300_K_per_cm3": 7e+18, "conduction_bottom_at": "Γ", "distance_to_the_next_conduction_band_eV": 0.78, "hole_mass_mₑ": 4.0, "hole_masses_by_direction_mₑ": {"at 9° from [101]": 1.9, "along b": 7.2, "at 13° from [10−1]": 10}, "hole_density_of_states_mass_mₑ": 8.3, "effective_density_of_valence_states_at_300_K_per_cm3": 6e+20, "valence_top_at": "Γ", "distance_to_the_next_valence_band_eV": 0.0}, "ground_state": {"method": "r²SCAN+rVV10", "program": "dft", "energy_above_hull_meV_per_atom": 9, "magnetic_order": "none"}, "run_times": {"this_property": ["r²SCAN+rVV10 single point with band energies, 6 runs (16 atoms, 24 k-points): from 8 s (bands at 44 k-points) to 37 s (bands at 320 k-points) on 16 vCPUs (Intel Xeon), summing to 2.3 min.", "r²SCAN+rVV10 single point with band energies (16 atoms, 24 k-points, bands at 1 k-point): 16 s on 4 vCPUs (Intel Xeon).", "BoltzTraP2, band interpolation and Boltzmann transport (16 atoms, 9 bands, 598 irreducible k-points): 20 s on 4 vCPUs (Intel Xeon).", "Together these used 40 vCPU-minutes."]}}